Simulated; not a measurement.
{"formula": "Pt2Ga2Al", "space_group": "P-3m1", "property": "optical response and colour of a metal", "method": {"name": "r²SCAN", "program": "dft", "known_error": "In our tests on 21 metals, its reflectance near 633 nm missed the measured one by 4 percentage points in the median, but by 19 to 28 in copper, TiN and AuAl₂, and in an earlier test by 38 in VN."}, "notes": ["The spectrum is that of independent particles, without local fields or spin–orbit coupling. The free electrons' damping isn't calculated, but taken as 0.1 eV. The transitions between bands are smeared by 0.1 eV, and their lifetimes, which would smooth peaks and dips, are left out.", "A reflectance is a flat surface's at normal incidence, and the colour is that of its mirror reflection in daylight. They and ε are means over polarisations. The film is free-standing and has that mean ε, and the sunlight is AM1.5G. The sphere is far smaller than the wavelength, and a value for a range is a mean over photon energy. The dip is the lowest clear local minimum from 390 to 750 nm, and its place is only rough.", "The lowest plasmon is taken as the first energy at which ε₁ rises through zero with an ε₂ under 2, or under 5 if that zero is sharp. The strongest peak of energy loss can lie far higher. Over 8 eV ε₁ often grazes zero, so the plasmon can be many eV wide, and another zero could have counted. Its energy hasn't been tested against measurement."], "values": {"unscreened_plasma_energy_of_free_electrons_eV": 5.62, "least_unscreened_plasma_energy_over_polarisations_eV": 4.79, "polarisation_of_plasmon_and_onset": "across c", "lowest_plasmon_eV": 16.96, "interband_onset_eV": null, "reflectance_percent": {"450 nm": 49, "550 nm": 42, "633 nm": 42, "650 nm": 42}, "permittivity_at_633_nm": {"ε1": 5.8, "ε2": 14}, "dip_in_reflectance": {"wavelength_nm": 660, "reflectance_percent": 42}, "interband_ε2": {"0.5 eV": 20, "0.75 eV": 14, "1 eV": 8.7, "1.25 eV": 13, "1.5 eV": 11, "2 eV": 14, "3 eV": 14, "5 eV": 7.9}, "colour_CIELAB": {"L*": 71, "a*": 2, "b*": -6, "C*": 6}, "sunlight_absorbed_by_an_opaque_piece_percent": 46, "daylight_through_a_10_nm_film_percent": 30, "width_of_hyperbolic_range_eV": 0.0, "absorption_of_a_small_sphere_in_water_um2_per_um3": {"400 to 700 nm": 14, "700 to 1350 nm": 9.1}, "mean_interband_ε2_from_800_to_2500_nm": 13}, "structure": {"cell": {"a": 4.245, "c": 5.178}, "sites": [["Pt", "2d", "1/3", "2/3", 0.1607], ["Ga", "2d", "1/3", "2/3", 0.6443], ["Al", "1a", 0, 0, 0]], "relaxed_in": "r²SCAN", "starting_structure": "a calculated one from the Alexandria database"}, "ground_state": {"method": "r²SCAN", "program": "dft", "energy_above_hull_meV_per_atom": 29, "magnetic_order": "none"}, "notes_on_the_results": {"notes": ["The free electrons' plasma energy is 5.62 eV (6.0 across c and 4.8 along c). The plasmon is given for light polarised across c, where the crystal conducts best. That polarisation's ε₁ first rises through zero at 1.76 eV, but with an ε₂ of 9.2 that is too damped to count as a plasmon. The lowest zero that is sharp, or has little loss, is the plasmon at 16.96 eV.", "Up to 8 eV, the mean ε₂ of the transitions between bands has a local peak of 18 at 2.8 eV. For light polarised across c, the ε₂ of the transitions between bands is already over 1 at 0.3 eV, the lowest energy that is looked at, so no onset is given. A clear window, in which it stays under 1 just above the plasmon, is looked for only where the plasmon lies under 5 eV.", "At 633 nm, by axis, ε is 3.4 + 10i across c and 11 + 22i along c. Depending on the polarisation, it reflects 37% across c and 51% along c, a contrast of 13 points by the unrounded values.", "Between 0.5 and 5 eV, a small sphere of it in water absorbs with its most prominent peak at 1.70 eV, where its cross-section for each volume is 14 μm² per μm³ and ε is −1.5 + 9.3i for the polarisation that absorbs most. By 5 eV that cross-section has risen further, to 55. The sphere's plasmon needs ε₁ near −3.5 and a small ε₂.", "From 3.31 eV to 5.48 eV, ε₁ is negative for one polarisation and positive for another, and that is the widest of several such stretches. But to count as hyperbolic it has to be larger in size than ε₂ in both, and no such range is 0.05 eV wide. Within that stretch it comes nearest at 3.76 eV, where ε is 2.0 + 10i across c and −9.0 + 13i along c."]}, "run_times": {"this_property": ["r²SCAN single point with independent-particle optics (5 atoms, 900 k-points, 68 bands, k·p interpolation between the k-points): 42 s on 4 vCPUs (AMD EPYC)."]}}